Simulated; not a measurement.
{"formula": "Li3Al2", "space_group": "R-3m", "property": "phonon-limited electrical resistivity", "method": {"name": "Harmonic phonons and their coupling to the electrons by linear response in r²SCAN, without spin–orbit coupling, and then the Boltzmann equation, whose result our own script scales to the converged plasma energy", "program": "dft", "known_error": "In our tests it gave 0.35 to 1.6 times the measured resistivities of 37 compounds, and typically 0.85 times."}, "notes": ["The mesh of phonons stands for a supercell 14 Å wide. The electrons' smearing of 0.4 eV, with which the phonons were calculated, can hide a weak charge-density wave. For the sums over the Fermi surface, the phonons and their coupling were interpolated onto a much denser mesh.", "The resistivity that is given without an axis is the inverse of the conductivity's mean over directions, the mean free path is a mean too, and the plasma energy a root mean square.", "The wire is a square one along the best of three directions at right angles, whose walls scatter every electron diffusely. Wires in other directions may differ: in our two tests on cubic metals, they gave up to 7% more in NiAl, and about twice as much in ReO₃.", "In our tests on 20 superconductors, λ in r²SCAN was typically 1.5 times the value inferred from experiment."], "caution": "Some of these results are doubtful; see the notes after them.", "structure": {"cell": {"a": 4.45, "c": 14.153}, "sites": [["Li", "3a", 0, 0, 0], ["Li", "6c", 0, 0, 0.4032], ["Al", "6c", 0, 0, 0.1961]], "relaxed_in": "r²SCAN", "starting_structure": "a calculated one from the Materials Project"}, "values": {"resistivity_300K_microohm_cm": 11, "resistivity_by_axis_300K_microohm_cm": {"a": 9.8, "c": 12}, "resistivity_rise_300K_percent_per_K": 0.4, "resistivity_77K_microohm_cm": 1.0, "resistivity_of_8nm_wire_along_best_of_three_axes_300K_microohm_cm": 28, "current_weighted_mean_free_path_300K_nm": 17, "drude_lifetime_300K_fs": 16, "electronic_thermal_conductivity_by_wiedemann_franz_300K_W_per_m_K": 69, "plasma_energy_eV": 5.3, "plasma_energy_by_axis_eV": {"a": 5.4, "c": 5.2}, "root_mean_square_fermi_speed_1e6_m_per_s": 0.98, "states_of_both_spins_at_fermi_level_per_eV_per_atom": 0.18, "electron_phonon_coupling_lambda": 0.28, "transport_electron_phonon_coupling": 0.28, "phonon_energy_below_which_half_of_the_transport_coupling_lies_meV": 26, "phonon_energy_below_which_half_of_the_resistivity_at_77K_lies_meV": 18}, "ground_state": {"method": "r²SCAN", "program": "dft", "energy_above_hull_meV_per_atom": 0, "magnetic_order": "none"}, "notes_on_the_results": {"notes": ["In μΩ cm, the resistivity is 1207 times the transport coupling, λ_tr, over the square of the plasma energy in eV, times 0.89 for how fully 300 K excites the phonons, and times 0.99 for the rest: the current favours the states that scatter least, and the bands change within kT of the Fermi level. The rise with temperature and the value at 77 K are by Ziman's formula, which at 77 K lay 10 to 80% above the full Boltzmann equation in our tests.", "The mean free path isn't scaled to the converged plasma energy, and its convergence with the mesh for the Fermi surface wasn't checked. With an eighth of the points on the mesh for the Fermi surface, the resistivity comes out within 1%, and the wire's differs by under 1%. The full mesh's density of states is within 3% of the converged one. The phonons' own mesh wasn't refined. The phonons were calculated directly at none of the wavevectors that would double the primitive cell, so an instability there could be missed."]}, "run_times": {"this_property": ["r²SCAN single point, 2 runs (5 atoms): 4 s (100 k-points) and 4 s (11×11×11 k-mesh) on 4 vCPUs (AMD EPYC).", "r²SCAN relaxation (5 atoms, 675 k-points, 5 steps): 8 s on 4 vCPUs (AMD EPYC).", "r²SCAN DFPT electron–phonon coupling with its ground state, Boltzmann resistivity and Eliashberg equations (5 atoms, 675 k-points, 25-point q-mesh, 12,800-point fine k- and q-mesh): 30 min on 16 vCPUs (AMD EPYC).", "Together these used 8.0 vCPU-hours."]}}